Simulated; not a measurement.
{"formula": "YTiGe", "space_group": "P4/nmm", "property": "a calculation that gave no result", "of": {"calculation": "magnetocrystalline anisotropy", "settings": {"functional": "r2SCAN", "self-consistent": false}}, "method": {"name": "magnetocrystalline anisotropy, for the crystal as relaxed in r²SCAN", "program": "dft"}, "notes": ["The remaining notes are on the crystal's structure and ground state.", "r²SCAN can give a metal moments that are too large, or that the real one lacks, and can choose the wrong order."], "structure": {"origin_choice": 2, "cell": {"a": 4.044, "c": 7.738}, "sites": [["Y", "2c", 0.25, 0.25, 0.3481], ["Ti", "2a", 0.75, 0.25, 0], ["Ge", "2c", 0.25, 0.25, 0.7593]], "relaxed_in": "r²SCAN", "starting_structure": "a measured one from the Crystallography Open Database"}, "ground_state": {"method": "r²SCAN", "program": "dft", "energy_above_hull_meV_per_atom": 0, "magnetic_order": "ferromagnetic"}, "notes_on_the_results": {"notes": ["The anisotropy is not settled, since the spins' response to spin–orbit coupling could not be solved."]}, "run_times": {"this_calculation": ["r²SCAN single point with force-theorem magnetic anisotropy, stopped by an error (6 atoms, 405 k-points, spin-polarised): 14 s on 16 vCPUs (Intel Xeon)."]}}